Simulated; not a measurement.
{"formula": "LiBaCeTe3", "space_group": "Cmcm", "property": "relaxed structure and formation energy", "method": {"name": "r²SCAN+rVV10", "program": "dft"}, "notes": ["A learned potential took the relaxation's first steps, and DFT finished it. No distortion of lower symmetry was looked for, except any that an order of spins or orbitals brings, so the crystal may be unstable against one.", "The values with spin–orbit coupling rest on a further run, with no atom moved and the spins started along c. All the others leave it out.", "The hull is built from a list of measured and predicted phases of these elements, in the same method. Most of those were relaxed by a learned potential and then loosely by DFT, which in a few left the potential's cell as it was.", "A label such as Te1 counts that element's sites, in the structure's order.", "The formation energy is relative to bcc Li, bcc Ba, fcc Ce and trigonal Te.", "r²SCAN leaves the 4f electron of trivalent Ce at the Fermi level, which can make an insulator a metal. A partly filled 4f shell has several states in r²SCAN, and a calculation can end in one that is up to 0.1 eV per atom above the lowest.", "Its gap is called direct or indirect in the zone of the magnetic cell, which is twice as large as the crystal's primitive cell and folds its bands.", "Beside the open 4f shell of trivalent Ce, Eu or Yb, the gap in r²SCAN+rVV10 usually opens at the 4f levels, and was 4 to 8 times too narrow in our tests on five oxides.", "r²SCAN+rVV10 can choose the wrong magnetic order, or give one to a crystal that really has none.", "The moment on Ce is the spin alone, without the orbital moment, which opposes the spin and is usually larger."], "structure": {"cell": {"a": 4.629, "b": 14.901, "c": 11.8}, "sites": [["Li", "4c", 0, 0.4724, 0.25], ["Ba", "4c", 0, 0.75, 0.25], ["Ce", "4a", 0, 0, 0], ["Te", "4c", 0, 0.0757, 0.25], ["Te", "8f", 0, 0.3604, 0.0641]], "relaxed_in": "r²SCAN+rVV10", "before_relaxation": {"source": "a calculated one from the Open Quantum Materials Database", "space_group": "Cmcm", "cell": {"a": 4.647, "b": 15.059, "c": 11.924}, "sites": [["Li", "4c", 0, 0.4716, 0.25], ["Ba", "4c", 0, 0.7506, 0.25], ["Ce", "4a", 0, 0, 0], ["Te", "4c", 0, 0.0762, 0.25], ["Te", "8f", 0, 0.359, 0.0643]]}}, "values": {"formation_energy_eV_per_atom": -1.743, "energy_above_hull_meV_per_atom": 0, "cohesive_energy_eV_per_atom": 4.36, "band_gap_eV": 0.78, "gap_is_direct": true, "least_direct_gap_eV": 0.78, "density_g_per_cm3": 5.45, "volume_Å3_per_atom": 33.91, "magnetic_order": "antiferromagnetic", "kind_of_order_is_decided_in_this_method": true, "net_moment_μB_per_formula_unit": 0.0, "formation_energy_with_spin_orbit_eV_per_atom": -1.735, "band_gap_with_spin_orbit_eV": 0.72, "dimensions_of_bonding": 3, "is_polar": false, "nearest_neighbours_Å": {"Li–Te": 2.76, "Ce–Te": 3.16, "Ba–Te": 3.48}, "neighbours": {"Li": "4 Te (2 at 2.76 and 2 at 2.78 Å) [LiTe₄ tetrahedron, angles 105 to 113°]", "Ba": "8 Te (2 at 3.48, 4 at 3.59 and 2 at 4.05 Å) and 3 Li (2 at 4.04 and 1 at 4.14 Å) [1 more Te at 4.85 Å]", "Ce": "6 Te (2 at 3.16 and 4 at 3.20 Å) [CeTe₆ octahedron]", "Te1": "2 Li at 2.78 Å (113° apart), 2 Ce at 3.16 Å and 2 Ba at 3.48 Å", "Te2": "1 Li at 2.76 Å, 2 Ce at 3.20 Å and 3 Ba (2 at 3.59 and 1 at 4.05 Å)"}, "shortest_distances_of_other_pairs_Å": {"Li–Ce": 3.77}, "lowest_mixture_of_other_formulas": [{"formula": "Ce2Te3", "space_group": "Pnma", "share_of_atoms": 0.417, "formation_energy_eV_per_atom": -1.74, "structure_is_from": "the Materials Project"}, {"formula": "BaTe", "space_group": "Fm-3m", "share_of_atoms": 0.333, "formation_energy_eV_per_atom": -2.114, "structure_is_from": "the Materials Project"}, {"formula": "Li2Te", "space_group": "Fm-3m", "share_of_atoms": 0.25, "formation_energy_eV_per_atom": -1.178, "structure_is_from": "the Materials Project"}], "energy_above_that_mixture_meV_per_atom": -19}, "notes_on_the_results": {"notes": ["Through its 4 Te, Li shares edges with 3 Ba and 4 Ce, and corners with 2 Li (Li–Te–Li 113°) and 4 Ba. Through its 8 Te, Ba shares faces with 2 Ba, edges with 3 Li, 4 Ba and 6 Ce, and corners with 4 Li and 4 Ce. Through its 6 Te, Ce shares edges with 4 Li, 6 Ba and 2 Ce, and corners with 4 Ba and 2 Ce (Ce–Te–Ce 138°).", "Another structure of this formula, one from OQMD in space group Pnma, is level with the crystal, and has nearly the same volume."], "on_the_method": {"known_error": "On compounds with a large volume per atom in our tests, it missed measured formation enthalpies by 0.06 eV per atom and volumes by 1.7% on average. Its competing phases and elements may have used any of our builds. Put on one zero, their energies agreed within 0.13 meV per atom in nine of ten, but about one magnetic run in fifty ended in another state."}}, "run_times": {"relaxation_and_ground_state": ["The learned potential PET-MAD, first guess at the structure, which DFT may not use (12 atoms): 17 s on 4 vCPUs (Intel Xeon).", "r²SCAN+rVV10 single point (12 atoms, 24 k-points, spin-polarised): 1.9 min on 4 vCPUs (AMD EPYC).", "r²SCAN+rVV10 single point, 13 runs (spin-polarised): from 28 s (12 atoms, 81 k-points, light settings) to 2.6 min (24 atoms, 48 k-points) on 16 vCPUs, summing to 18 min.", "r²SCAN+rVV10 relaxation (12 atoms, 81 k-points, spin-polarised, 6 steps): 2.7 min on 16 vCPUs (AMD EPYC).", "r²SCAN+rVV10 single point (12 atoms, 81 k-points, light settings): 15 s on 4 vCPUs (AMD EPYC).", "r²SCAN+rVV10 single point with band energies, 3 runs (24 atoms, spin-polarised): from 85 s (20 k-points, bands at 14 k-points) to 3.9 min (48 k-points, bands at 86 k-points) on 16 vCPUs (AMD EPYC), summing to 7.1 min.", "r²SCAN+rVV10+SOC single point with band energies (24 atoms, 20 k-points, bands at 14 k-points): 96 s on 16 vCPUs (AMD EPYC).", "Together these used 8.0 vCPU-hours."]}}